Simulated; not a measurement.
{"formula": "CuTe2Br", "space_group": "P2_1/c", "property": "Bader charges", "method": {"name": "r²SCAN+rVV10, with Bader's analysis of the density", "program": "our DFT code", "known_error": "In our tests on over 100 crystals, our DFT code's and VASP's mean charges of an element differed by 0.01 e in the median, and by about 0.3 e at most, in perchlorates, where our DFT code's match a calculation with all the electrons."}, "notes": ["Sites are numbered by element in the order of the structure's list, and are given only where an element's atoms differ by 0.05 e or more.", "A Bader charge is not an oxidation state: in a salt it's usually smaller, and in an alloy it also counts how the atoms share the space.", "Our own script averages the atoms' charges, and gives any maximum of the density on a bond between two like atoms of a non-metal or metalloid to those atoms.", "The values leave out spin–orbit coupling.", "The remaining notes are on the crystal's structure and ground state.", "r²SCAN+rVV10 puts Cu's and Ag's filled d levels too high, so such a compound's gap is typically 0.6 to 1.1 eV too narrow, and can close."], "structure": {"cell": {"a": 8.346, "b": 5.024, "c": 12.31, "beta": 116.66}, "sites": [["Cu", "4e", 0.1814, 0.1487, 0.25], ["Te", "4e", 0.2727, 0.0054, 0.6396], ["Te", "4e", 0.418, 0.7009, 0.857], ["Br", "4e", 0.0907, 0.0988, 0.8841]], "relaxed_in": "r²SCAN+rVV10", "starting_structure": "a calculated one from the Materials Project"}, "values": {"mean_charges_e": {"Cu": 0.38, "Te": 0.09, "Br": -0.57}, "charges_of_unlike_sites_e": {"Te1": 0.13, "Te2": 0.06}, "mean_basin_volumes_Å3": {"Cu": 15.5, "Te": 33.9, "Br": 32.0}}, "ground_state": {"method": "r²SCAN+rVV10", "program": "our DFT code", "energy_above_hull_meV_per_atom": 0, "magnetic_order": "none"}, "run_times": {"this_property": ["Our DFT code, r²SCAN+rVV10 single point with Bader charges (16 atoms, 96 k-points): 23 s on 16 vCPUs (AMD EPYC)."]}}